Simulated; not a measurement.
{"film": "amorphous InGaZnO₄", "defect": "one added O", "series": "Added O atoms in amorphous InGaZnO₄, from site to site", "method": "Plane-wave PAW DFT in our DFT code, at the one k-point (¼, ¼, ¼) and at the film's own fixed lattice. r²SCAN found the structures, with the middle of a smooth cutoff at 330 eV in the searches and then at 540 eV. HSE06, DD-PBE0 and HISS are single points at those structures, at 510 eV. DD-PBE0 has 1/ε∞ = 0.276 of exact exchange, by the film's calculated ε∞, and HISS is a double range-separated hybrid. An even number of electrons was relaxed without spin, and then tested for a lower magnetic state in r²SCAN, but in the hybrids only at a peroxide's saddles with a narrow gap. \"HSE06, relaxed\" is no single point, but has each structure converged again in HSE06. At each charge DFT relaxed starting structures about the site. Where a first round of those gave a form of the wanted sort, with an even number of electrons, a learned potential proposed more. The lowest form of that sort was taken, which needn't be the lowest in the cell. Where hops were searched, it then settled, step by step, into any lower minimum that it reaches with its charge kept, either over less than 0.2 eV or, if that minimum is no hop away, by a way no higher than its lowest hop. The film wasn't annealed about it. At −2 the added O is an oxide ion like the rest, and is taken to be the one that is left over when all O are matched to the perfect film's sites by the least movement. At 0 two O are bonded, as a peroxide. The first starts lay within about 3.5 Å of the chosen O, and were followed wherever they relaxed to. The charge −1, which has one hole within 4.2 Å of the added O, was searched from their forms. A single hole counts as trapped if two atoms have at least 0.45 of its spin in r²SCAN, by Hirshfeld's moments. r²SCAN tends to spread a hole, and to distort the film too little about it. It may find none where a hybrid would, and the hybrids' single points may bind one too weakly. That, or a missed form, would make the correlation energy U too low. So a hole was also relaxed in HSE06 directly, with the metals pushed back from one O near the defect, and the spin set there. It began from r²SCAN's lowest minimum, or from the form with no hole, and r²SCAN's starts may include its result. In \"HSE06, relaxed\", levels and comparisons between sites take the lower of the two forms, unless that hole went over 4.2 Å away. Where it's over 0.1 eV the lower, those comparisons leave out the other methods' values that involve this charge, as a film's means always do. They leave out those values in every method where HSE06's hole didn't stay at the defect, and r²SCAN's lies over 0.2 eV above one that spread or went elsewhere. A formation energy has the Fermi level at the same method's conduction edge, counts O from ½O₂ at rest, and has Kumagai and Oba's correction for a charge's images. A level (q/q′) is the Fermi level at which those charges' lowest forms tie. Unless they say otherwise, levels are counted from the same method's conduction edge in the perfect cell, with its atoms at rest, so a positive one is in the band. The valence edge is that cell's highest filled level, and a level under it means that the holes would rather be in the band. Two charges' forms may lie at different places, and what is calculated from both then includes the energy of that move. The edges are from a 2×2×2 mesh through Γ. Electrons that spread over more than a quarter of the atoms are the band's, and give no value. Atoms' charges and spins, lengths and harmonic wavenumbers are r²SCAN's, the last with all but the defect's own atoms held. A free energy adds the ideal gases, those atoms' modes and an O₂'s spin states, less the chosen O's three modes for each O of the film that those atoms include or replace, and no other change in the film's vibrations or edges. To see whether the glass itself had relaxed, each of r²SCAN's forms was undone and relaxed, which can miss a gain. A form one hop away wasn't, and may include one. It's the end of a hop that was recorded, and others may end lower. In, Ga and Zn count as bonded to O, F or N within 2.65, 2.35 and 2.5 Å, and to Cl within 0.35 more. Two anions are bonded within 2.1 Å, or 2.3 with Cl. A metal's count of O leaves out an added O₂. Its bond to O is broken or made if it passes that length by 0.15 Å on both sides. Coordinates are in Å from the middle of the defect's anions, or from the O that has most of a lone hole, as are a form's distances to the chosen site and to other forms. The film's change leaves out any atom that is added or taken out, with its bonds.", "film's_making": "The film is modelled by 8 cubic, periodic and stoichiometric cells of 168 atoms, with no surface and no hydrogen of their own. A learned potential cooled each from a melt, at 10 K/ps from 1,900 to 700 K, at no pressure. r²SCAN relaxed the cells to zero pressure, though a cube keeps a shear stress of about 1 GPa, and aged them: it put a vacancy (neutral, and +2) or a proton at each O, or a hydride beside each metal atom, relaxed, undid that and relaxed again, and kept any form that was over 0.04 eV lower with no O–O or metal–metal bond. A wider search can still find lower ones. A sputtered or ALD film isn't made so, and its structure may differ.", "known_errors": "At 30 sites of ten such defects in three compositions, r²SCAN's search was repeated with up to twice the starts and other random shakes. Of their 55 forms, 51 kept their energy within 0.05 eV. The other four differed by 0.3 to 0.5 eV (20 to 35% of r²SCAN's mean gap), two each way, so a search can miss a lower form. In cells four times as large, relaxed again in r²SCAN at the lower cutoff and with no new search, 55 formation energies moved by 0.13 eV, and 39 levels by 0.12 (root mean squares; both about 9% of that gap). Those of charged added O, of two holes and of two trapped electrons moved by up to 0.5. At the same structures, 16 r²SCAN levels differed in VASP by 0.04 eV, and 47 formation energies by 0.08 (root mean squares; 3 and 6% of that gap). From each method's conduction edge, 27 two-electron levels of added O, and of N, F or Cl in an O's place, lay on average 0.60 eV higher in r²SCAN than in the RPA with G₀W₀'s edge, and 0.42 higher in HSE06 (20 and 14% of G₀W₀'s gap). DD-PBE0's and HISS's differed from the RPA's by 2 and 4% of it (root mean squares).", "lab_check": "No energy or level of this defect in an amorphous film was compared with a measurement, so those and their trends with composition are unchecked. We found no sound measured energy of a peroxide of In, Ga or Zn. In crystals, the enthalpies of making Li₂O₂, SrO₂ and BaO₂ from their metals' oxides and O₂ were compared with measured ones, at 298 K and with r²SCAN's harmonic modes. HSE06's were too high by 0.29 eV for each added O (a root mean square; 49% of their size), which misses our bar of 0.2 eV, DD-PBE0's by 49%, HISS's by 41% and r²SCAN's by 27%. HSE06's changes between metals were off by 17% of the measured changes, within our bar of 50%. HSE06's gap of amorphous InGaZnO₄ is 21% under measured ones, and DD-PBE0's and HISS's are 8 to 9% over.", "cell": {"atoms": "In24 Ga24 Zn24 O96", "side_Å": 12.85, "film's_density_g/cm³": 5.84}, "site": "cell 7, site 114, an O that was chosen at random, apart from its cell's others", "cell's_gap_eV": {"r²SCAN": 1.25, "HSE06": 2.35, "DD-PBE0": 3.3, "HISS": 3.25, "HSE06, relaxed": 2.42}, "calculated_static_permittivity_in_the_correction": 13.1, "charges": [{"charge": "0", "starting_structures": "48", "it_is": "a peroxide ion", "bonds": ["O–O at 1.498 Å"], "its_anions": [{"atom": "O", "its_metals_(and_how_many_O_each_has)": "Ga at 2.00 Å (6 O), Zn at 2.28 Å (5 O)", "Bader_charge_e": -0.73}, {"atom": "O", "its_metals_(and_how_many_O_each_has)": "Ga at 1.93 Å (5 O), Zn at 2.14 Å (6 O), In at 2.43 Å (6 O)", "Bader_charge_e": -0.75}], "from_the_chosen_site_Å": 3.57, "film's_change": {"furthest_move": "O by 0.65 Å", "move_over_0.5_Å": "1 O", "bonds_broken": "1 Ga–O"}, "atoms_within_3.5_Å_xyz": "O 0.59 0.30 -0.35; O -0.59 -0.30 0.35; Ga 0.61 -1.69 0.95; Ga 0.12 1.52 -1.86; Zn -2.15 1.15 0.53; In -1.49 -1.39 -1.63; O 0.06 -2.54 -0.90; O -1.28 2.33 -0.74; O 1.25 -0.50 2.47; Zn 2.62 -0.43 -1.10; O -1.07 0.32 -2.78; O 2.38 -1.97 0.44; O 1.69 0.39 -2.71; O -3.12 -0.20 -0.91; O 1.47 2.69 -1.12; In 0.27 1.35 3.10; O -1.34 2.31 2.09; Ga 2.46 2.34 0.35; O 3.36 0.76 0.36", "its_own_atoms'_wavenumbers_cm⁻¹": [862, 516, 422, 286, 247, 190], "formation_energy_eV": {"r²SCAN": 0.67, "HSE06": 0.8, "DD-PBE0": 0.76, "HISS": 0.6, "HSE06, relaxed": 0.8}, "to_add_for_a_free_energy_eV": {"against": "0.2 bar of O₂"}}, {"charge": "−1", "starting_structures": "16, of which 7 spread the hole over many atoms and 6 trapped their charge on other atoms", "its_anions": [{"atom": "O", "its_metals_(and_how_many_O_each_has)": "Zn at 1.90 Å (4 O), Ga at 1.96 Å (6 O), In at 2.62 Å (6 O)", "Bader_charge_e": -0.95, "spin": 0.59}], "atoms_with_at_least_0.1_of_the_hole's_spin": [{"atom": "O", "its_metals_(and_how_many_O_each_has)": "Zn at 1.90 Å (4 O), Ga at 1.96 Å (6 O), In at 2.62 Å (6 O)", "Bader_charge_e": -0.95, "spin": 0.59, "is_the_defect's_own_atom": true}, {"atom": "O", "its_metals_(and_how_many_O_each_has)": "In at 2.08 Å (6 O), In at 2.11 Å (5 O), Ga at 2.11 Å (6 O), Zn at 2.31 Å (5 O)", "Bader_charge_e": -1.13, "spin": 0.27, "from_the_first_Å": 2.31, "is_the_defect's_own_atom": false}], "from_the_chosen_site_Å": 6.83, "film's_change": {"furthest_move": "O by 0.98 Å", "move_over_0.5_Å": "2 O and 1 Zn", "bonds_broken": "2 Zn–O", "bonds_made": "1 In–O and 2 Zn–O"}, "atoms_within_3.5_Å_xyz": "O 0.00 0.00 0.00; Zn 0.91 -0.06 -1.67; Ga 0.75 -1.08 1.45; O -0.60 -2.21 0.30; In -2.30 -1.07 0.64; O -1.01 -0.62 2.38; O 1.41 2.33 -0.25; O 1.51 0.49 2.39; Ga 1.16 2.13 1.55; O 2.33 -1.72 0.57; O -0.36 0.79 -2.87; O -2.88 0.87 0.04; In -2.02 1.51 -1.76; O 0.81 -1.89 -2.50; O 2.81 0.18 -1.89", "formation_energy_eV": {"r²SCAN": -0.23, "HSE06": 0.0, "DD-PBE0": -0.42, "HISS": -0.48, "HSE06, relaxed": -0.05}, "of_which_the_images'_correction_in_r²SCAN_eV": 0.13, "the_hole_as_it_relaxed_in_HSE06_directly,_with_that_method's_lengths_and_spins": {"its_anions": [{"atom": "O", "its_metals_(and_how_many_O_each_has)": "Zn at 1.92 Å (4 O), Ga at 1.96 Å (6 O), In at 2.54 Å (6 O)", "spin": 0.65}], "atoms_with_at_least_0.1_of_the_hole's_spin": [{"atom": "O", "its_metals_(and_how_many_O_each_has)": "Zn at 1.92 Å (4 O), Ga at 1.96 Å (6 O), In at 2.54 Å (6 O)", "spin": 0.65, "is_the_defect's_own_atom": true}, {"atom": "O", "its_metals_(and_how_many_O_each_has)": "In at 2.05 Å (6 O), In at 2.10 Å (5 O), Ga at 2.13 Å (6 O), Zn at 2.45 Å (5 O)", "spin": 0.28, "from_the_first_Å": 2.24, "is_the_defect's_own_atom": false}], "from_the_chosen_site_Å": 6.84, "from_the_other_charges'_forms_Å": {"0": 6.6, "−2": 0.6}, "film's_change": {"furthest_move": "O by 0.91 Å", "move_over_0.5_Å": "2 O and 1 Zn", "bonds_broken": "2 Zn–O", "bonds_made": "1 In–O and 1 Zn–O"}, "formation_energy_eV": {"HSE06, relaxed": -0.05}}}, {"charge": "−2", "starting_structures": "39", "it_is": "an oxide ion", "its_anions": [{"atom": "O", "its_metals_(and_how_many_O_each_has)": "Zn at 1.90 Å (4 O), Ga at 1.91 Å (6 O), Ga at 1.97 Å (5 O)", "Bader_charge_e": -1.31}], "from_the_chosen_site_Å": 7.44, "film's_change": {"furthest_move": "O by 0.94 Å", "move_over_0.5_Å": "3 O and 1 Zn", "bonds_broken": "1 In–O and 2 Zn–O", "bonds_made": "1 In–O and 2 Zn–O"}, "atoms_within_3.5_Å_xyz": "O 0.00 0.00 0.00; Zn 0.53 -0.38 -1.78; Ga 0.36 -1.47 1.16; Ga 0.72 1.49 1.08; O 1.04 0.00 2.32; O 1.29 2.28 -0.50; O -0.97 -2.58 0.03; O -1.45 -1.07 2.12; O 1.99 -2.13 0.33; O -0.85 2.33 1.83; In -2.70 -1.53 0.39; O -0.70 0.39 -3.07; O -3.18 0.44 -0.22; O 2.47 -0.20 -2.14; In -2.39 1.12 -2.03", "its_own_atoms'_wavenumbers_cm⁻¹": [600, 507, 314], "formation_energy_eV": {"r²SCAN": -1.11, "HSE06": -1.23, "DD-PBE0": -2.05, "HISS": -2.09}, "of_which_the_images'_correction_in_r²SCAN_eV": 0.49, "to_add_for_a_free_energy_eV": {"against": "0.2 bar of O₂", "100 °C": 0.4}}], "between_the_charges'_forms_in_r²SCAN_Å": {"0 and −1": 6.6, "0 and −2": 7.1, "−1 and −2": 0.6}, "levels_from_the_conduction_edge_eV": {"(0/−2)": {"r²SCAN": -0.89, "HSE06": -1.01, "DD-PBE0": -1.4, "HISS": -1.34}, "(0/−1)": {"r²SCAN": -0.9, "HSE06": -0.8, "DD-PBE0": -1.18, "HISS": -1.08, "HSE06, relaxed": -0.85}, "(−1/−2)": {"r²SCAN": -0.88, "HSE06": -1.23, "DD-PBE0": -1.63, "HISS": -1.61}}, "those_levels_over_the_valence_edge_eV": {"(0/−2)": {"r²SCAN": 0.36, "HSE06": 1.34, "DD-PBE0": 1.89, "HISS": 1.91}, "(0/−1)": {"r²SCAN": 0.35, "HSE06": 1.56, "DD-PBE0": 2.12, "HISS": 2.18, "HSE06, relaxed": 1.57}, "(−1/−2)": {"r²SCAN": 0.37, "HSE06": 1.13, "DD-PBE0": 1.67, "HISS": 1.65}}, "correlation_energy_U,_the_second_electron's_level_less_the_first's_eV": {"r²SCAN": 0.02, "HSE06": -0.43, "DD-PBE0": -0.44, "HISS": -0.53}, "stablest_of_these_charges_at_the_conduction_edge,_before_any_hop": {"r²SCAN": "−2", "HSE06": "−2", "DD-PBE0": "−2", "HISS": "−2"}, "those_methods_agree_on_it": true, "notes": ["At charge −2, this is the form into which it settled while its hops were searched, 0.32 eV under the first search's lowest in r²SCAN.", "At charge −2, relaxing in HSE06 led to another structure, with a move of 0.6 Å, so that has no value."], "note_on_the_runs": "A run of rough relaxations has up to four, with the time of all and the steps of the longest.", "run_times": ["rough r²SCAN relaxations of a search, in our DFT code, 47 runs (168 to 169 atoms): 121 to 1,459 s each on 4 vCPUs (AMD EPYC, AMD EPYC 9755, Intel Xeon).", "relaxations with a learned potential, and not DFT, 2 runs (169 atoms): 8 to 9 s each on one shared H100.", "r²SCAN relaxation and single point, in our DFT code, 8 runs (168 to 169 atoms): 158 to 645 s each on 8 vCPUs (AMD EPYC, AMD EPYC 9755, Intel Xeon).", "single points in HSE06, DD-PBE0, HISS, with the search for lower states, in our DFT code, 5 runs (169 atoms): 41 to 127 s each on one H100.", "HSE06 relaxation and single point, in our DFT code, 8 runs (169 atoms): 24 to 70 s each on one H100.", "r²SCAN force constants by finite differences, in our DFT code, 4 runs (168 to 169 atoms): 245 to 1,307 s each on 8 vCPUs (AMD EPYC, Intel Xeon).", "the molecule O₂ in each method, in our DFT code (2 atoms): 231 s on 8 vCPUs (AMD EPYC).", "rough r²SCAN relaxations of a search, in our DFT code (168 atoms): 43 s on 8 vCPUs (AMD EPYC).", "r²SCAN relaxation and single point, in our DFT code (168 atoms): 13 s on one H200.", "single points in HSE06, DD-PBE0, HISS, with the search for lower states, in our DFT code (168 atoms): 38 s on one H200.", "HSE06 relaxation and single point, in our DFT code (168 atoms): 26 s on one H200.", "single points in r²SCAN, HSE06, DD-PBE0, HISS, with the search for lower states, in our DFT code (168 atoms): 134 s on one H200.", "single points in HSE06, with the search for lower states, in our DFT code (168 atoms): 43 s on one H200."]}